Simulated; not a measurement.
{"formula": "NaLiRuF6", "space_group": "C2/c", "property": "electric field gradients and quadrupole couplings", "method": {"name": "r²SCAN", "program": "dft", "known_error": "In our tests on 74 crystals, none a known magnet or with a U, 83 quadrupole couplings lay typically 10% from the measured ones, but small ones can be far off, and in four salts with nearly degenerate d orbitals Fe's Mössbauer splittings were mostly 1.6 to 3 times too large."}, "notes": ["The gradients are for atoms at rest. Vzz is the tensor's principal value of largest size. A coupling is the size of eQVzz/h, for the isotope's tabulated quadrupole moment Q (Stone, IAEA, INDC(NDS)-0833, 2021). A site's number counts its element's sites in the structure's order.", "The gradients are those of the magnetic state, whose order, uneven filling of the orbitals or slight distortion can give a site a gradient or an asymmetry that the structure's symmetry forbids. Where it makes a site's atoms differ, the largest is given. An NQR line leaves out the hyperfine field of that order, which would split it.", "The remaining notes are on the crystal's structure and ground state.", "r²SCAN can choose the wrong magnetic order, or give one to a crystal that really has none."], "caution": "The crystal's structure or ground state is in some doubt; see the notes after the results.", "structure": {"cell": {"a": 5.125, "b": 9.053, "c": 9.724, "beta": 90.29}, "sites": [["Na", "4a", 0, 0, 0], ["Li", "4e", 0, 0.3446, 0.25], ["Ru", "4e", 0, 0.6703, 0.25], ["F", "8f", 0.1456, 0.4892, 0.641], ["F", "8f", 0.172, 0.1771, 0.6425], ["F", "8f", 0.192, 0.1775, 0.1415]], "relaxed_in": "r²SCAN", "starting_structure": "a calculated one from the Alexandria database"}, "values": {"sites": {"Na": {"Vzz_1e21_V_per_m2": 0.44, "asymmetry": 0.37, "Vzz_axis": "at 79° to its shortest bond (to F)", "isotope": "23Na", "quadrupole_coupling_size_MHz": 1.11, "highest_NQR_line_MHz": 0.566}, "Li": {"Vzz_1e21_V_per_m2": -0.052, "asymmetry": 0.33, "isotope": "7Li", "quadrupole_coupling_size_MHz": 0.051, "highest_NQR_line_MHz": 0.026}, "Ru": {"Vzz_1e21_V_per_m2": 22.8, "asymmetry": 0.36, "isotope": "101Ru", "quadrupole_coupling_size_MHz": 253, "highest_NQR_line_MHz": 74.1}, "F1": {"Vzz_1e21_V_per_m2": 13.4, "asymmetry": 0.26}, "F2": {"Vzz_1e21_V_per_m2": 13.7, "asymmetry": 0.54}, "F3": {"Vzz_1e21_V_per_m2": 12.0, "asymmetry": 0.17}}}, "ground_state": {"method": "r²SCAN", "program": "dft", "energy_above_hull_meV_per_atom": 10, "magnetic_order": "ferromagnetic", "kind_of_order_is_decided_in_this_method": false}, "notes_on_the_results": {"notes": ["The remaining notes are on the crystal's structure and ground state.", "The crystal's relaxation began in space group P-31c with 18 atoms in the primitive cell, and didn't keep that symmetry.", "The magnetic order is undecided, since the lowest states are too close to rank with confidence.", "Without a U, the gap in r²SCAN of a compound with moments on an open d shell can be several times too narrow.", "The ground state leaves out spin–orbit coupling, which is strong on Ru, and can change or remove the moments, and with them the order and any gap."]}, "run_times": {"this_property": ["r²SCAN single point with electric field gradients (18 atoms, 160 k-points, spin-polarised): 35 s on 16 vCPUs (Intel Xeon)."]}}